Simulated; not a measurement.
{"formula": "Sr2Ge3O8", "space_group": "P2_1/c", "property": "electric field gradients and quadrupole couplings", "method": {"name": "r²SCAN", "program": "dft", "known_error": "In our tests on 74 crystals, 83 quadrupole couplings of various elements lay typically 10% from the measured ones, and within 25% four times in five, though small ones can be far off."}, "notes": ["The gradients are for atoms at rest. Vzz is the tensor's principal value of largest size. A coupling is the size of eQVzz/h, for the isotope's tabulated quadrupole moment Q (Stone, IAEA, INDC(NDS)-0833, 2021). A site's number counts its element's sites in the structure's order.", "The remaining notes are on the crystal's structure and ground state.", "The gap in r²SCAN is typically 20 to 30% too narrow, by our tests."], "caution": "Some of these results are doubtful; see the notes after them.", "structure": {"cell": {"a": 12.298, "b": 4.594, "c": 14.061, "beta": 93.91}, "sites": [["Sr", "4e", 0.0892, 0.2174, 0.1002], ["Sr", "4e", 0.3567, 0.7255, 0.0277], ["Ge", "4e", 0.1358, 0.175, 0.3846], ["Ge", "4e", 0.2173, 0.6766, 0.2664], ["Ge", "4e", 0.4764, 0.6693, 0.319], ["O", "4e", 0.0077, 0.2494, 0.4206], ["O", "4e", 0.1179, 0.6917, 0.8412], ["O", "4e", 0.1765, 0.1932, 0.7715], ["O", "4e", 0.2234, 0.7287, 0.6503], ["O", "4e", 0.2323, 0.2168, 0.4781], ["O", "4e", 0.3381, 0.7263, 0.3408], ["O", "4e", 0.455, 0.249, 0.075], ["O", "4e", 0.4966, 0.2078, 0.7965]], "relaxed_in": "r²SCAN", "starting_structure": "a calculated one from the Open Quantum Materials Database"}, "values": {"sites": {"Sr1": {"Vzz_1e21_V_per_m2": 2.24, "asymmetry": 0.71, "isotope": "87Sr", "quadrupole_coupling_size_MHz": 16.5, "highest_NQR_line_MHz": 2.64}, "Sr2": {"Vzz_1e21_V_per_m2": 4.92, "asymmetry": 0.16, "isotope": "87Sr", "quadrupole_coupling_size_MHz": 36.3, "highest_NQR_line_MHz": 6.03}, "Ge1": {"Vzz_1e21_V_per_m2": 11.9, "asymmetry": 0.59, "isotope": "73Ge", "quadrupole_coupling_size_MHz": 56.5, "highest_NQR_line_MHz": 9.14}, "Ge2": {"Vzz_1e21_V_per_m2": -11.4, "asymmetry": 0.25, "isotope": "73Ge", "quadrupole_coupling_size_MHz": 53.9, "highest_NQR_line_MHz": 8.93}, "Ge3": {"Vzz_1e21_V_per_m2": -11.1, "asymmetry": 0.4, "isotope": "73Ge", "quadrupole_coupling_size_MHz": 52.4, "highest_NQR_line_MHz": 8.62}, "O1": {"Vzz_1e21_V_per_m2": 9.29, "asymmetry": 0.09, "Vzz_axis": "towards a neighbouring Ge", "isotope": "17O", "quadrupole_coupling_size_MHz": 5.75, "highest_NQR_line_MHz": 1.72}, "O2": {"Vzz_1e21_V_per_m2": 8.41, "asymmetry": 0.94, "Vzz_axis": "at 22° to its shortest bond (to Ge)", "isotope": "17O", "quadrupole_coupling_size_MHz": 5.21, "highest_NQR_line_MHz": 1.39}, "O3": {"Vzz_1e21_V_per_m2": 8.8, "asymmetry": 0.82, "Vzz_axis": "at 37° to its shortest bond (to Ge)", "isotope": "17O", "quadrupole_coupling_size_MHz": 5.45, "highest_NQR_line_MHz": 1.48}, "O4": {"Vzz_1e21_V_per_m2": 10.8, "asymmetry": 0.14, "Vzz_axis": "towards a neighbouring Ge", "isotope": "17O", "quadrupole_coupling_size_MHz": 6.69, "highest_NQR_line_MHz": 2.0}, "O5": {"Vzz_1e21_V_per_m2": 9.51, "asymmetry": 0.31, "Vzz_axis": "towards a neighbouring Ge", "isotope": "17O", "quadrupole_coupling_size_MHz": 5.89, "highest_NQR_line_MHz": 1.73}, "O6": {"Vzz_1e21_V_per_m2": 10.5, "asymmetry": 0.64, "Vzz_axis": "at 24° to its shortest bond (to Ge)", "isotope": "17O", "quadrupole_coupling_size_MHz": 6.52, "highest_NQR_line_MHz": 1.83}, "O7": {"Vzz_1e21_V_per_m2": 10.5, "asymmetry": 0.12, "Vzz_axis": "towards a neighbouring Ge", "isotope": "17O", "quadrupole_coupling_size_MHz": 6.5, "highest_NQR_line_MHz": 1.94}, "O8": {"Vzz_1e21_V_per_m2": 9.68, "asymmetry": 0.76, "Vzz_axis": "at 21° to its shortest bond (to Ge)", "isotope": "17O", "quadrupole_coupling_size_MHz": 5.99, "highest_NQR_line_MHz": 1.65}}}, "ground_state": {"method": "r²SCAN", "program": "dft", "energy_above_hull_meV_per_atom": 33, "magnetic_order": "none"}, "notes_on_the_results": {"notes": ["By Löwdin's projections, O4's p orbital along the axis of Vzz holds 1.51 electrons, and the two across it 1.76 each on average; O6's p orbital along the axis of Vzz holds 1.51 electrons, and the two across it 1.78 each on average; O7's p orbital along the axis of Vzz holds 1.51 electrons, and the two across it 1.76 each on average. These counts move charge from anions to cations, so they compare only between sites with like neighbours, and to about 0.03 electron. In our tests such counts followed large changes of a gradient, but not always those of about 10%.", "Where the asymmetry is near 1, Vzz's sign and axis say little."]}, "run_times": {"this_property": ["r²SCAN single point with electric field gradients (52 atoms, 48 k-points): 25 s on 16 vCPUs (AMD EPYC).", "r²SCAN single point (52 atoms, 48 k-points): 49 s on 16 vCPUs (AMD EPYC).", "Together these used 20 vCPU-minutes."]}}